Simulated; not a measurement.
{"formula": "Rb3BP2", "space_group": "C2/c", "property": "surface energy and band edges", "of": {"face": "(1 1 0)", "termination": "RbP, with Rb at 0.64 Å beneath it as cut"}, "method": {"name": "r²SCAN+rVV10 on a slab, with HSE06 for the band edges that are marked so", "program": "dft", "known_error": "In our tests on ten faces, ionisation energies were on average 0.4 eV off in HSE06 and 0.8 in r²SCAN, and up to 1.1 and 1.7 too low (MgO), and seven faces' affinities 0.3 and 0.4 eV off on average, and up to 0.9 and 1.2; the surface energy is untested."}, "notes": ["The band edges are the crystal's own, and leave out the face's states in the gap.", "The slab is bare and stoichiometric. A learned potential (PET-OMat) chose its cut and starting positions, from which r²SCAN+rVV10 relaxed it, with its middle held. A reconstruction may have been missed.", "The remaining notes are on the crystal's structure and ground state.", "The gap in r²SCAN+rVV10 is typically 20 to 30% too narrow, by our tests."], "caution": "Some of these results are doubtful; see the notes after them.", "values": {"surface_energy_J_per_m2": 0.31, "ionisation_energy_eV": 2.99, "electron_affinity_eV": 0.94, "ionisation_energy_hse06_eV": 3.2, "electron_affinity_hse06_eV": 0.77, "gap_at_face_eV": 1.67, "filled_surface_states_above_valence_top_eV": 0.19, "empty_surface_states_below_conduction_bottom_eV": 0.2, "tensile_surface_stress_averaged_over_directions_N_per_m": 0.1, "outer_atoms_move_out_from_slab_middle_A": {"P": -0.32, "Rb": 0.1}}, "structure": {"cell": {"a": 9.472, "b": 9.154, "c": 9.412, "beta": 110.79}, "sites": [["Rb", "4e", 0, 0.1545, 0.25], ["Rb", "8f", 0.2069, 0.4493, 0.9836], ["B", "4e", 0, 0.7829, 0.25], ["P", "8f", 0.1221, 0.22, 0.6447]], "relaxed_in": "r²SCAN+rVV10", "starting_structure": "a measured one from the Crystallography Open Database", "slab": {"atoms": 36, "thickness_A": 19.1, "surface_cell": {"a": 6.59, "b": 9.41, "gamma": 75.2}}}, "ground_state": {"method": "r²SCAN+rVV10", "program": "dft", "energy_above_hull_meV_per_atom": 0, "magnetic_order": "none"}, "notes_on_the_results": {"notes": ["The lowest of the face's empty states lies only 1.14 eV under the vacuum level, and so may reach well outside the face.", "The cut breaks 13.3 Rb–P (3.55 to 3.66 Å) and 3.3 Rb–B (3.18 Å) bonds per nm², besides 8.3 Rb–Rb (3.73 to 4.33 Å) contacts, for the two new faces together."]}, "run_times": {"this_property": ["The learned potential PET-OMat, first guess at the structure, which DFT may not use (12 atoms): 9 s on 4 vCPUs (AMD EPYC).", "The learned potential PET-OMat, screening and relaxations of candidate slabs, 3 runs (at most 128 atoms): from 39 s (1 face) to 5.3 min (16 faces) on 16 vCPUs, summing to 6.7 min.", "r²SCAN+rVV10 relaxation in a fixed cell (24 atoms, 6 k-points, cell with vacuum, 5 steps): 26 s on 4 vCPUs (AMD EPYC 9R45).", "r²SCAN+rVV10 single point, 4 runs: from 8 s (12 atoms, 48 k-points) to 32 s (24 atoms, 8 k-points, cell with vacuum) on 4 vCPUs, summing to 59 s.", "r²SCAN+rVV10 relaxation in a fixed cell, 6 runs (cell with vacuum): from 9 s (24 atoms, 9 k-points, 5 steps) to 38 s (36 atoms, 6 k-points, 5 steps) on 16 vCPUs, summing to 2.1 min.", "r²SCAN+rVV10 single point, 6 runs (cell with vacuum): from 6 s (24 atoms, 12 k-points) to 57 s (36 atoms, 12 k-points) on 16 vCPUs, summing to 2.7 min.", "r²SCAN+rVV10 single point, 3 runs (24 atoms, 4 k-points, cell with vacuum): 26 to 31 s each on 4 vCPUs (Intel Xeon), summing to 85 s.", "r²SCAN+rVV10 single point with band energies, 3 runs (36 atoms, cell with vacuum): from 37 s (12 k-points, bands at 17 k-points) to 55 s (16 k-points, bands at 20 k-points) on 16 vCPUs (Intel Xeon), summing to 2.4 min.", "r²SCAN+rVV10 single point with band energies, 2 runs (12 atoms, 30 k-points, bands at 1 k-point): 9 s each on 4 vCPUs (Intel Xeon).", "HSE06 single point with band energies (12 atoms, 30 k-points, bands at 4 k-points): 18 s on 16 vCPUs (Intel Xeon).", "HSE06 single point, 3 runs (24 atoms, 4 k-points, cell with vacuum): 15 to 36 s each on 16 vCPUs, summing to 78 s.", "Together these used 4.4 vCPU-hours.", "These runs were for 4 cuts of its faces together."]}}